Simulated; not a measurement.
{"material": "amorphous Al₈₀Ca₂₀ oxynitride with 5% N", "nominal_atomic_percent": {"Al": 33.81, "Ca": 8.45, "N": 2.89, "O": 54.85}, "how_its_cells_were_made": "The learned potential PET-MAD-S 1.6 cooled 6 melts of about 101 atoms (starting temperature 3200 to 3600 K) at 71 to 80 K/ps, with its pressure corrected to DFT's, to 45% of their starting temperature, and then to 300 K in a few ps. VASP, in r²SCAN+rVV10 without spin, then relaxed each glass's atoms and volume at 0 K. Springs kept the hot anions from pairing. So fast a quench leaves more disorder than a real glass has, and the composition may really crystallise or unmix.", "cell": "Number 5 of 6. One cell's values scatter about the glass's.", "atoms_in_the_cell": {"Al": 35, "Ca": 9, "N": 3, "O": 57}, "structure": {"method": "A learned potential's quench, last relaxed in r²SCAN+rVV10 by our DFT code.", "cubic_cell_side_angstrom": 10.843, "positions_angstrom": {"Al": [[5.47, 6.3, 4.33], [0.01, 6.2, 10.22], [8.03, 7.37, 3.45], [9.09, 10.11, 2.0], [8.97, 10.73, 6.65], [10.41, 2.95, 5.66], [7.63, 4.39, 4.69], [0.87, 9.04, 8.88], [2.79, 6.66, 8.83], [5.23, 6.44, 1.85], [0.28, 7.83, 2.42], [7.12, 6.75, 6.77], [7.97, 4.35, 8.51], [3.08, 8.63, 2.46], [7.53, 1.99, 6.13], [4.73, 0.91, 10.29], [2.68, 1.94, 9.15], [2.91, 10.61, 7.38], [1.72, 3.69, 3.84], [9.54, 0.15, 9.83], [5.85, 6.96, 9.62], [1.05, 10.38, 0.79], [0.76, 4.84, 1.52], [9.96, 5.34, 3.74], [7.53, 1.54, 3.06], [9.58, 7.8, 5.98], [2.7, 2.28, 1.34], [4.26, 8.0, 6.6], [7.62, 2.09, 10.64], [0.22, 5.26, 7.4], [3.53, 9.35, 10.3], [4.72, 0.16, 2.38], [2.45, 2.86, 6.51], [8.81, 7.45, 9.18], [10.58, 3.18, 9.51]], "Ca": [[6.41, 9.9, 8.31], [0.95, 10.64, 5.12], [8.02, 4.9, 1.02], [5.9, 9.54, 4.75], [2.02, 6.71, 5.11], [10.38, 2.23, 2.12], [5.21, 3.99, 8.84], [6.63, 9.0, 0.73], [4.81, 3.11, 3.81]], "N": [[3.45, 0.16, 9.14], [2.05, 3.75, 2.07], [7.1, 2.67, 4.46]], "O": [[2.5, 9.49, 0.97], [1.19, 5.8, 8.82], [6.36, 1.18, 9.79], [9.93, 7.17, 3.57], [9.76, 4.26, 8.25], [3.44, 3.0, 7.94], [5.09, 5.14, 3.06], [6.27, 6.39, 0.48], [8.89, 10.41, 8.35], [3.84, 7.35, 1.63], [2.34, 1.12, 6.36], [6.32, 0.26, 3.04], [10.01, 4.42, 2.23], [5.93, 7.96, 7.08], [4.83, 10.53, 0.69], [0.87, 3.77, 6.6], [10.51, 7.87, 9.39], [3.91, 1.67, 2.44], [0.57, 6.62, 1.11], [4.03, 9.77, 3.36], [4.27, 7.35, 4.96], [7.25, 3.22, 7.33], [7.93, 7.68, 5.2], [0.35, 10.34, 10.02], [0.04, 6.6, 6.27], [3.03, 3.62, 5.03], [9.37, 1.94, 10.07], [4.31, 5.97, 9.36], [9.41, 1.61, 6.24], [2.33, 8.24, 9.52], [8.55, 10.61, 0.39], [9.37, 4.32, 5.18], [1.37, 9.7, 7.34], [9.9, 9.53, 5.78], [9.08, 6.02, 10.17], [8.2, 8.7, 2.33], [6.83, 5.75, 8.33], [1.66, 8.25, 3.43], [4.99, 8.57, 9.8], [1.31, 1.17, 1.22], [1.01, 2.19, 9.02], [0.53, 2.38, 4.29], [7.23, 0.21, 6.28], [6.21, 7.42, 3.15], [7.34, 8.19, 9.61], [6.49, 5.5, 5.56], [0.22, 4.37, 10.71], [10.75, 9.5, 1.84], [7.66, 2.45, 1.53], [3.66, 2.34, 10.63], [2.98, 7.0, 7.15], [8.71, 7.25, 7.44], [9.08, 0.65, 3.07], [0.88, 5.23, 3.94], [7.33, 3.72, 10.02], [4.16, 9.74, 6.53], [8.06, 5.53, 3.37]]}}, "density": {"method": "The volume that VASP's r²SCAN+rVV10 gave after the learned potential's quench.", "known_error": "It was 4% from the measured density (root mean square) in 45 oxide glasses and dense films.", "g_per_cm3": 2.94}, "thermal_conductivity": {"method": "Calculated by the harmonic theory of Allen and Feldman, in r²SCAN+rVV10 without spin, by our plane-wave PAW DFT code. That relaxed the cell's atoms again at its volume, to 0.003 eV/Å, and found its force constants by perturbation theory, at 500 eV and Γ. They were interpolated to 4×4×4 wavevectors, with the long-ranged forces of the Born charges. A mode's diffusivity sums its couplings to the others by the heat flux, and we gave that sum's delta function a Gaussian's standard deviation of 1.3 meV, which is four spacings of the lower half of the modes. The modes have Bose–Einstein statistics, and the structure is frozen at every temperature. Anharmonicity, the long free paths of sound waves, any electrons' heat and a film's interfaces are left out.", "known_error": "It usually reads low, and it failed its check on films. For about 55 bulk oxide glasses at room temperature, it gave a median 0.8 of the measured value, and 0.65 to 1.1 for eight in ten. About a quarter of those were measured as diffusivities, which we multiplied by our own heat capacities. For 19 oxide and nitride films the median was 0.8 too, but that range was 0.5 to 1.6, and it predicted the changes between one laboratory's films no better than assuming none. In–Zn and In–Ga–Zn oxides read 0.45 to 0.75, and no oxide of Hf or Zr could be checked. Other temperatures are nearly unchecked, and the cold values can be much lower still, as Si₃N₄'s was at 100 K.", "at_300_k_w_per_m_k": 1.19, "along_x_y_and_z_at_300_k_w_per_m_k": [1.22, 1.17, 1.18], "by_temperature_w_per_m_k": {"100 K": 0.53, "150 K": 0.782, "200 K": 0.964, "250 K": 1.09, "300 K": 1.19, "400 K": 1.31, "500 K": 1.38, "600 K": 1.43}}, "dielectric_response": {"method": "Perturbation theory in r²SCAN+rVV10 by our DFT code, on a shifted 2×2×2 mesh, with the ions' part from the harmonic modes at Γ. One soft mode can dominate that part in a cell.", "known_error": "These weren't themselves checked against measurements. In 356 oxide cells both constants were a median 2% above those of a method in VASP, whose static constant erred by about 25% against measured oxides. That one was 1.6 to 1.8 times too high for five of nine films with much La or Zr, and only 0.4 to 0.6 of the four highest measured constants, those of Nb₂O₅, SrTa₂O₆, LaLuO₃ and a bismuth borate.", "electronic_dielectric_constant": 2.83, "static_dielectric_constant": 10.6, "mean_born_charges_e": {"Al": 2.6, "Ca": 2.38, "N": -2.09, "O": -1.86}}, "run_times": ["r²SCAN+rVV10 relaxation, perturbation theory with a field and Allen–Feldman sums in our DFT code (104 atoms): 393 s on 16 vCPUs (AMD EPYC)."]}